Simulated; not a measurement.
{"formula": "NaCuO", "space_group": "I4/mmm", "property": "Bader charges", "method": {"name": "r²SCAN, with Bader's analysis of the density", "program": "our DFT code", "known_error": "In our tests on over 100 crystals, our DFT code's and VASP's mean charges of an element differed by 0.01 e in the median, and by about 0.3 e at most, in perchlorates, where our DFT code's match a calculation with all the electrons."}, "notes": ["A Bader charge is not an oxidation state: in a salt it's usually smaller, and in an alloy it also counts how the atoms share the space.", "Our own script averages the atoms' charges, and gives any maximum of the density on a bond between two like atoms of a non-metal or metalloid to those atoms.", "The remaining notes are on the crystal's structure and ground state.", "r²SCAN puts Cu's and Ag's filled d levels too high, so such a compound's gap is typically 0.8 to 1.5 eV too narrow, and can close."], "values": {"mean_charges_e": {"Na": 0.86, "Cu": 0.41, "O": -1.27}, "mean_basin_volumes_Å3": {"Na": 8.7, "Cu": 21.1, "O": 14.8}}, "structure": {"cell": {"a": 8.748, "c": 4.665}, "sites": [["Na", "8i", 0.3268, 0, 0], ["Cu", "8h", 0.3511, 0.3511, 0], ["O", "8j", 0.2052, 0.5, 0]], "relaxed_in": "r²SCAN", "starting_structure": "a measured one from the Crystallography Open Database"}, "ground_state": {"method": "r²SCAN", "program": "our DFT code", "energy_above_hull_meV_per_atom": 0, "magnetic_order": "none"}, "run_times": {"this_property": ["Our DFT code, r²SCAN single point with Bader charges (12 atoms, 256 k-points): 15 s on 4 vCPUs (AMD EPYC)."]}}